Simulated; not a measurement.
{"formula": "Rb2ThUS6", "space_group": "P2_1/c", "property": "relaxed structure and formation energy", "method": {"name": "r²SCAN+rVV10", "program": "dft", "known_error": "On compounds of Pa to Cm in our tests, with or without rVV10, it missed over 50 measured formation enthalpies by 0.07 to 0.08 eV per atom and 147 volumes by 2.2% on average. Its competing phases and elements may have used any of our builds. Put on one zero, their energies agreed within 0.13 meV per atom in nine of ten, but about one magnetic run in fifty ended in another state."}, "notes": ["A learned potential took the relaxation's first steps, and DFT finished it. No distortion of lower symmetry was looked for, except any that an order of spins or orbitals brings, so the crystal may be unstable against one.", "The values with spin–orbit coupling rest on a further run, with no atom moved. All the others leave it out. With Pa to Cm we haven't tested the coupling's effect on the formation energy against measurement, and it can differ much between functionals and between programs.", "The hull is built from a list of measured and predicted phases of these elements, in the same method. Most of those were relaxed by a learned potential and then loosely by DFT, which in a few left the potential's cell as it was.", "In our tests the cohesive energies of Th to Cm missed by up to 1 eV per atom.", "A label such as S1 counts that element's sites, in the structure's order.", "The formation energy is relative to bcc Rb, fcc Th, α-U and orthorhombic S₈.", "Our list of phases has no other structure of this formula, so none was compared.", "Thorium and uranium have no stable isotopes, so this crystal is radioactive.", "With spin–orbit coupling a gap in r²SCAN+rVV10 is usually too narrow, so it needn't be nearer the real one than the gap without."], "caution": "Some of these results are doubtful; see the notes after them.", "structure": {"cell": {"a": 7.437, "b": 7.409, "c": 12.866, "beta": 125.27}, "sites": [["Rb", "4e", 0.2519, 0.013, 0.7501], ["Th", "2a", 0, 0, 0], ["U", "2d", 0.5, 0, 0.5], ["S", "4e", 0.22, 0.0018, 0.2598], ["S", "4e", 0.2592, 0.719, 0.0205], ["S", "4e", 0.3016, 0.2623, 0.52]], "relaxed_in": "r²SCAN+rVV10", "before_relaxation": {"source": "a calculated one from the Alexandria database", "space_group": "P2_1/c", "cell": {"a": 7.513, "b": 7.508, "c": 13.009, "beta": 125.28}, "sites": [["Rb", "4e", 0.2501, 0.0011, 0.75], ["Th", "2a", 0, 0, 0], ["U", "2d", 0.5, 0, 0.5], ["S", "4e", 0.2456, 0.0003, 0.2594], ["S", "4e", 0.261, 0.735, 0.0071], ["S", "4e", 0.272, 0.2462, 0.507]]}}, "values": {"formation_energy_eV_per_atom": -1.694, "energy_above_hull_meV_per_atom": 70, "cohesive_energy_eV_per_atom": 4.94, "band_gap_eV": 0.82, "gap_is_direct": true, "least_direct_gap_eV": 0.82, "density_g_per_cm3": 4.78, "volume_Å3_per_atom": 28.94, "magnetic_order": "none", "formation_energy_with_spin_orbit_eV_per_atom": -1.708, "band_gap_with_spin_orbit_eV": 0.6, "least_direct_gap_with_spin_orbit_eV": 0.64, "dimensions_of_bonding": 3, "is_polar": false, "nearest_neighbours_Å": {"U–S": 2.54, "Th–S": 2.74, "Rb–S": 3.44}, "neighbours": {"Rb": "12 S at 3.44 to 4.08 Å [RbS₁₂ cuboctahedron]", "Th": "6 S at 2.74 Å [ThS₆ octahedron]", "U": "6 S at 2.54 Å [US₆ octahedron]", "S1": "1 U at 2.54 Å, 1 Th at 2.74 Å and 4 Rb at 3.44 to 4.00 Å", "S2": "1 U at 2.54 Å, 1 Th at 2.74 Å and 4 Rb at 3.45 to 4.08 Å", "S3": "1 U at 2.54 Å, 1 Th at 2.74 Å and 4 Rb at 3.45 to 4.08 Å"}, "lowest_mixture_of_other_formulas": [{"formula": "RbUS3", "space_group": "Pm-3m", "share_of_atoms": 0.5, "formation_energy_eV_per_atom": -1.635, "structure_is_from": "Alexandria"}, {"formula": "Rb2ThS3", "space_group": "C2/m", "share_of_atoms": 0.267, "formation_energy_eV_per_atom": -1.954, "structure_is_from": "Alexandria"}, {"formula": "Th2S5", "space_group": "Pbcn", "share_of_atoms": 0.194, "formation_energy_eV_per_atom": -2.041, "structure_is_from": "the Materials Project"}, {"formula": "Rb2S5", "space_group": "P2_12_12_1", "share_of_atoms": 0.039, "formation_energy_eV_per_atom": -0.74, "structure_is_from": "the Materials Project"}], "energy_above_that_mixture_meV_per_atom": 70}, "notes_on_the_results": {"notes": ["Through its 6 S, Th shares corners with 6 U. Through its 6 S, U shares corners with 6 Th. That count leaves out Rb.", "No moments survive from a start with parallel spins.", "The band gap is direct, at Γ.", "Spin–orbit coupling changes the gap by at most a third, and on average narrows the direct gaps by under a third of the least one, so the bands are taken not to be inverted by it.", "At its size, the gap in r²SCAN+rVV10 is typically 20 to 40% too narrow, by our tests, and can be under half the real one."]}, "run_times": {"relaxation_and_ground_state": ["The learned potential PET-OMat, first guess at the structure, which DFT may not use (20 atoms): 9 s on 4 vCPUs (AMD EPYC).", "r²SCAN+rVV10 single point, 3 runs (20 atoms): from 13 s (18 k-points, spin-polarised) to 18 s (72 k-points) on 16 vCPUs (Intel Xeon), summing to 47 s.", "r²SCAN+rVV10 single point (20 atoms, 24 k-points): 28 s on 4 vCPUs (Intel Xeon).", "r²SCAN+rVV10 relaxation (20 atoms, 36 k-points, 19 steps): 4.8 min on 16 vCPUs (Intel Xeon).", "r²SCAN+rVV10 single point with band energies, 2 runs (20 atoms, 36 k-points): 25 s (bands at 96 k-points) and 25 s (bands at 57 k-points) on 16 vCPUs (Intel Xeon).", "r²SCAN+rVV10+SOC single point with band energies, 2 runs (20 atoms, 24 k-points): 29 s (bands at 11 k-points) and 38 s (with a search for the band edges over many further k-points) on 16 vCPUs (Intel Xeon).", "Together these used 2.1 vCPU-hours."]}}